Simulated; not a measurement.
{"film": "amorphous In–Ga–Zn oxide (In:Ga:Zn = 2:1:1)", "defect": "one added H", "method": "Plane-wave PAW DFT in VASP 6.6.1, with the potentials In_d, Ga_d_GW, Zn, O and H, at 450 eV, in a periodic amorphous cell of about 72 metal atoms, made self-consistent at the one k-point (¼, ¼, ¼). Each run begins with a rough one in PBEsol, which in a charged cell gives a BRMIX warning, as it starts from neutral atoms. Every run is a single point at a structure that r²SCAN relaxed in our DFT code, in a cell that a learned potential had quenched. A defect's structure is a minimum from a search about one site. It needn't be the lowest there, nor its charge the stable one. The cell has one defect for about 100 O, and a uniform background cancels any charge. Its O are matched to the perfect film's by the least movement, which also names any vacant site, and a distance from the defect is from the nearest of that site and its H. r²SCAN and LAK are meta-GGAs, and HSE06 is a screened hybrid. A shift is a core electron's binding energy, as XPS sees it, less its element's mean in the perfect cell. An initial-state shift has no hole, and is that of the depth of r²SCAN's 1s level, for the metals too. A shift with the hole comes from the cost in total energy of taking an electron from one atom's O 1s, In 3d, Ga 2p or Zn 2p shell and out of the cell, while the valence electrons relax, without spin, and the atoms and the other core electrons are held. That cost less the 1s level's depth is set against its mean over eight O, or two atoms of that metal, drawn at random from the perfect cell, and the difference is added to the initial-state shift. A defect's cell is aligned with the perfect one on the levels of the half of the atoms that lie furthest from the defect. The atoms described are any hydroxyl's O, the nearest metal to any H on metal and, where electrons are trapped, the nearby metal or pair of metals whose spheres gain most s electrons in r²SCAN. Beside an H, those must also match the metals that hold the electrons in our DFT code. If that leaves no O or no metal, the most changed one is added, which is that within 4 Å whose 1s level the defect moves most, up or down. In, Ga and Zn count as bonded to O within 2.65, 2.35 and 2.5 Å, and to H within 2.45, 2.2 and 2.25, and H to O within 1.3.", "film's_making": "The film is modelled by 8 cubic, periodic and stoichiometric cells of 171 atoms, with no surface and no hydrogen of their own. A learned potential cooled each from a melt, at 10 K/ps from 1,900 to 700 K, at no pressure. r²SCAN relaxed the cells to zero pressure, though a cube keeps a shear stress of about 1 GPa, and aged them: it put a vacancy (neutral, and +2) or a proton at each O, or a hydride beside each metal atom, relaxed, undid that and relaxed again, and kept any form that was over 0.04 eV lower with no O–O or metal–metal bond. A wider search can still find lower ones. A sputtered or ALD film isn't made so, and its structure may differ.", "known_errors": "An initial-state shift can have the wrong sign beside a defect: in our first 450 or so defects, r²SCAN's hole added 0.4 to 1.0 eV at a hydroxyl, and took 0.3 to 1.0 eV from a metal with trapped electrons, 0.2 ± 0.1 from a hydride's metal and 0.1 ± 0.2 from an O beside a vacancy. Beside a charged defect that was alone, with no free carriers, the shifts would be roughly 0.2 eV higher for each positive charge and lower for each negative one, which can be 100% of them, and that isn't added. The few drawn atoms leave the zero of the shifts with a hole unsure by about 0.04 eV, or 8% of a shift of 0.5 eV. In five defects' cells, a cutoff of 600 eV or four k-points moved r²SCAN's shifts by at most 0.01 eV, or 2% of their mean size. Between gases, such shifts were within about 5% of those of PySCF with all electrons, though each metal had only two or three gases. No larger cell was tried, and no second code has repeated a film.", "lab_check": "Against hydroxyls' measured O 1s shifts in eight crystalline hydroxides and oxyhydroxides, r²SCAN's were 14% (0.16 eV) off on average, mostly too small, which passes our bar of 25%. LAK's and HSE06's were 12% off. In amorphous InGaZnO₄, ZnGa₂O₄ and ZnAl₂O₄, seven separations of O 1s from a metal's line, less the same in that metal's own oxide, were 92% (0.23 eV) off in r²SCAN, which misses that bar, though the sources themselves scatter by 0.1 to 0.3 eV. The shifts of metal–metal bonds in GaSe and InSe had the right sign and were 33% too small, but are too few for a test. No shift at a vacancy or a hydride was checked.", "series": "XPS shifts: added H atoms in amorphous In–Ga–Zn oxide (In:Ga:Zn = 2:1:1)", "cell": {"name": "cell 8, site 152", "atoms_with_no_defect": "In36 Ga18 Zn18 O99", "side_Å": 12.94, "film's_density_g/cm³": 6.1}, "charge": "−1", "hydrogen_is": "H on metal", "atoms_within_4_Å_of_the_defect_or_described_below,_by_their_numbers_in_this_cell,_xyz_in_Å": "H 171: 0.00 0.00 0.00; In 20: 0.00 -1.31 1.28; In 19: 0.01 1.85 0.46; O 133: 2.11 1.21 -0.29; O 160: -1.36 1.89 -1.06; Zn 60: -1.79 0.33 -1.97; O 152: -1.76 -0.47 2.01; O 113: -1.14 -2.66 -0.06; O 138: 1.76 -1.30 -1.92; O 92: 1.70 -2.42 0.55; Zn 55: 0.54 -2.74 -1.13; In 23: 3.07 -0.73 -0.13; O 108: 0.97 -0.35 2.99; Zn 61: -2.96 0.68 0.97; O 153: -1.18 -1.34 -2.69; O 155: -1.84 2.28 1.64; O 135: 0.60 0.99 -3.15; O 168: -3.29 -0.40 -0.78; O 154: 0.77 2.13 2.55; Zn 67: 2.23 1.43 -2.25; Ga 39: 0.46 -0.84 -3.38; In 33: -1.13 1.05 3.33; Ga 41: -2.95 -2.18 -0.30; O 125: 0.99 3.56 -0.15; Ga 52: 2.33 1.02 2.89; O 132: -0.24 -2.94 2.63", "about_this_form": ["This form came from a search for H on metal, which usually isn't the lowest at this charge: in r²SCAN a hydroxyl beside a metal–metal bond is often lower."], "atoms": [{"line": "O 1s of atom 152", "is": "the most changed O within 4 Å", "neighbours_(and_how_many_O_each_metal_has)": "Zn at 1.96 Å (4 O), In at 2.09 Å (5 O), In at 2.11 Å (7 O)", "from_the_defect_Å": 2.72, "in_the_perfect_film": "Zn at 1.98 Å (5 O), In at 2.07 Å (6 O), In at 2.15 Å (7 O), In at 2.28 Å (6 O)", "moved_from_there_Å": 0.9, "initial-state_shift_in_r²SCAN_eV": -0.8, "of_which_the_change_from_the_perfect_film_eV": -0.42, "shift_with_the_hole_eV": {"r²SCAN": -0.96, "LAK": -0.99, "HSE06": -1.01}}, {"line": "In 3d of atom 20", "is": "the nearest metal to an H on metal", "neighbours": "O at 2.09, 2.13, 2.15, 2.19 and 2.22 Å; H at 1.83 Å; nearest metal Zn at 2.85 Å", "from_the_defect_Å": 1.83, "in_the_perfect_film": "O at 2.07, 2.15, 2.15, 2.17, 2.20 and 2.23 Å; nearest metal Zn at 2.86 Å", "moved_from_there_Å": 0.24, "initial-state_shift_in_r²SCAN_eV": -0.44, "of_which_the_change_from_the_perfect_film_eV": 0.19, "shift_with_the_hole_eV": {"r²SCAN": -0.55, "LAK": -0.58, "HSE06": -0.57}}], "other_atoms_within_4_Å": {"columns": "the atom (and its neighbours), its distance from the defect in Å, its initial-state shift in r²SCAN, and the change in that from the perfect film, in eV", "rows": ["In 19 (5 O and 1 H, was 6 O) 1.91 0.04 0.42", "O 133 (In2GaZn, was In3) 2.45 -0.30 0.30", "O 160 (InGaZn, was InGaZn2) 2.56 -0.34 -0.38", "Zn 60 (4 O) 2.68 -0.31 -0.06", "O 113 (InGaZn2) 2.90 -0.24 0.04", "O 138 (InGa2Zn) 2.91 0.15 0.09", "O 92 (In3Zn) 3.01 -0.01 0.12", "Zn 55 (4 O) 3.01 0.23 0.07", "In 23 (6 O) 3.15 0.24 0.21", "O 108 (In3Ga) 3.16 -0.36 0.27", "Zn 61 (4 O, was 5 O) 3.19 -0.20 0.21", "O 153 (InGaZn) 3.23 -0.40 0.05", "O 155 (In3Zn) 3.36 -0.53 0.38", "O 135 (InGaZn) 3.36 -0.39 -0.32", "O 168 (InGaZn2) 3.40 0.37 0.20", "O 154 (In3Ga) 3.41 0.36 0.16", "Zn 67 (4 O) 3.47 -0.18 -0.67", "Ga 39 (5 O) 3.51 -0.36 -0.06", "In 33 (7 O) 3.67 -0.46 -0.09", "Ga 41 (4 O) 3.68 0.06 0.01", "O 125 (In2Ga) 3.70 -0.22 -0.30", "Ga 52 (5 O) 3.85 -0.09 0.16", "O 132 (In3Ga) 3.95 -0.09 0.01"]}, "initial-state_shifts_in_r²SCAN_of_the_cell's_99_O": {"mean_change_from_the_perfect_film_of_the_14_within_4_Å_eV": 0.01, "greatest_eV": {"here": 1.2, "at_the_same_sites_in_the_perfect_film": 1.08}, "number_over_+0.8_eV": {"here": 2, "at_the_same_sites_in_the_perfect_film": 3}}, "rough_addition_to_the_shifts_beside_the_defect_if_it_were_alone,_with_no_background_or_free_carriers,_as_a_point_charge_in_the_film's_calculated_static_permittivity_eV": -0.19, "mean_seconds_for_one_hole_on_16_vCPUs,_with_the_last_two_starting_from_r²SCAN's_orbitals": {"the start in PBEsol": 210, "r²SCAN": 339, "LAK": 519, "HSE06": 2520}, "run_times": ["r²SCAN ground state, with core levels and field gradients, in VASP, 2 runs (171 to 172 atoms): 744 to 1,074 s each on 16 vCPUs (Intel Xeon).", "single points with a core hole in r²SCAN, then LAK, then HSE06, in VASP, 2 runs (172 atoms): 3,457 to 3,724 s each on 16 vCPUs (AMD EPYC).", "LAK ground state, with core levels and field gradients, in VASP (172 atoms): 970 s on 16 vCPUs (AMD EPYC).", "HSE06 ground state, with core levels and field gradients, in VASP (172 atoms): 3,082 s on 16 vCPUs (AMD EPYC)."]}